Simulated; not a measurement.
{"formula": "(C6H6O2)(C10H2N4)", "space_group": "P-1", "property": "Bader charges", "method": {"name": "r²SCAN+rVV10, with Bader's analysis of the density", "program": "our DFT code", "known_error": "In our tests on over 100 crystals, our DFT code's and VASP's mean charges of an element differed by 0.01 e in the median, and by about 0.3 e at most, in perchlorates, where our DFT code's match a calculation with all the electrons."}, "notes": ["Sites are numbered by element in the order of the structure's list, and are given only where an element's atoms differ by 0.05 e or more.", "A Bader charge is not an oxidation state: in a salt it's usually smaller, and in an alloy it also counts how the atoms share the space.", "Our own script averages the atoms' charges, and gives any maximum of the density on a bond between two like atoms of a non-metal or metalloid to those atoms."], "caution": "The crystal's structure or ground state is in some doubt; see the notes after the results.", "values": {"mean_charges_e": {"C": 0.34, "H": 0.24, "O": -1.22, "N": -1.25}, "charges_of_unlike_sites_e": {"C1": -0.05, "C2": 0.14, "C3": 0.14, "C4": 0.52, "C5": -0.02, "C6": 0.95, "C7": 0.07, "C8": 0.98, "H1": 0.08, "H2": 0.63, "H3": 0.09, "H4": 0.17}, "mean_basin_volumes_Å3": {"C": 9.6, "H": 5.0, "O": 16.2, "N": 23.3}}, "structure": {"cell": {"a": 6.331, "b": 7.108, "c": 8.196, "alpha": 109.95, "beta": 110.5, "gamma": 91.74}, "sites": [["C", "2i", 0.0264, 0.0868, 0.187], ["C", "2i", 0.1091, 0.4867, 0.8758], ["C", "2i", 0.1075, 0.6319, 0.1862], ["C", "2i", 0.1712, 0.0525, 0.9451], ["C", "2i", 0.1971, 0.1385, 0.1327], ["C", "2i", 0.2169, 0.4717, 0.7472], ["C", "2i", 0.216, 0.6179, 0.0623], ["C", "2i", 0.2114, 0.7685, 0.3762], ["H", "2i", 0.0482, 0.1534, 0.3334], ["H", "2i", 0.3136, 0.0251, 0.7666], ["H", "2i", 0.3502, 0.2459, 0.2353], ["H", "2i", 0.3802, 0.7101, 0.1085], ["O", "2i", 0.3367, 0.1133, 0.8953], ["N", "2i", 0.287, 0.8803, 0.5307], ["N", "2i", 0.3025, 0.4562, 0.6406]], "relaxed_in": "r²SCAN+rVV10", "starting_structure": "a measured one from the Crystallography Open Database"}, "ground_state": {"method": "r²SCAN+rVV10", "program": "our DFT code", "energy_above_hull_meV_per_atom": 347, "magnetic_order": "none"}, "notes_on_the_results": {"notes": ["The remaining notes are on the crystal's structure and ground state.", "In our tests on crystals of molecules, so narrow a gap in r²SCAN+rVV10 was typically 25 to 40% narrower than HSE06's, which may itself be too narrow."]}, "run_times": {"this_property": ["Our DFT code, r²SCAN+rVV10 single point with Bader charges (30 atoms, 150 k-points): 18 s on 16 vCPUs (AMD EPYC)."]}}